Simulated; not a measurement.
{"formula": "Rb3TiF7", "space_group": "P4/mbm", "property": "orbital make-up of the electronic states", "method": {"name": "r²SCAN, with Löwdin's projections of the states", "program": "our DFT code", "known_error": "In our tests on 61 crystals, our DFT code and VASP agreed within 0.05 eV on a centre and 1 point on a share nine times in ten, but another choice of orbitals often changes a share by 10 to 60% of itself, and typically moves a centre by 0.1 eV, or by 0.3 for an early metal's d and 0.7 for a metal's p."}, "notes": ["Our DFT code projects the states on free atoms' orbitals, made orthogonal by Löwdin's method, and our own script averages over energy, so counts and shares are approximate.", "A shell's centre is the mean energy of the middle 80% of its filled states, over all its element's atoms, and its marks are the means around their 10% and 90% points. Its count includes its share of the bonds, so a formally empty shell has one too.", "What a shell has below the lowest energy that is counted, as in the 2s bands of N, O and F, is left out, so its count can be short.", "Energies are from the valence-band top, and states are counted down to −12 eV, or −17 for Rb 4p. A shell may have gaps between its marks, so its centre is a mean and needn't be a level. Weight in a distant band can pull a mark far out, and the centre too.", "The shares of the highest filled and the lowest empty state are means over any states that are degenerate with them. Those within 0.3 eV can differ, since a flatter band nearby can outweigh that state.", "The rest of the states lies in shells that aren't named, such as most elements' outer s, or in no orbital, as between the atoms. Most metals' empty p shells aren't projected on, so their neighbours' counts and shares take in part of that weight.", "These states are calculated without spin–orbit coupling, which would split Rb 4p.", "The remaining notes are on the crystal's structure and ground state.", "The gap of a halide in r²SCAN is typically 25 to 35% too narrow, by our tests."], "values": {"filled_shells": {"Rb 4p": {"electrons_per_atom": 6.0, "centre_eV": -7.98, "lower_mark_eV": -8.3, "upper_mark_eV": -7.5}, "Ti 3d": {"electrons_per_atom": 1.8, "centre_eV": -4.24, "lower_mark_eV": -4.6, "upper_mark_eV": -3.9}, "F 2p": {"electrons_per_atom": 5.6, "centre_eV": -2.77, "lower_mark_eV": -4.3, "upper_mark_eV": -0.5}}, "shares_within_0.3_eV_of_the_valence_band_top_percent": {"F 2p": 97, "the rest": 3}, "shares_within_0.3_eV_of_the_conduction_band_bottom_percent": {"Ti 3d": 81, "F 2p": 16, "the rest": 3}, "shares_of_the_highest_filled_state_percent": {"F 2p": 97, "the rest": 3}, "shares_of_the_lowest_empty_state_percent": {"Ti 3d": 81, "F 2p": 15, "the rest": 4}}, "structure": {"cell": {"a": 8.075, "c": 5.949}, "sites": [["Rb", "2a", 0, 0, 0], ["Rb", "4h", 0.1898, 0.6898, 0.5], ["Ti", "2d", 0, 0.5, 0], ["F", "2b", 0, 0, 0.5], ["F", "4g", 0.1636, 0.6636, 0], ["F", "8k", 0.3863, 0.8863, 0.2263]], "relaxed_in": "r²SCAN", "starting_structure": "a measured one from the Crystallography Open Database"}, "ground_state": {"method": "r²SCAN", "program": "our DFT code", "energy_above_hull_meV_per_atom": 7, "magnetic_order": "none"}, "notes_on_the_results": {"notes": ["The highest energy at which Rb 4p holds most of the states is −7.58 eV, and the next band begins 2.85 eV above that."]}, "run_times": {"this_property": ["Our DFT code, r²SCAN single point with density of states (22 atoms, 45 k-points, 490-point k-mesh for the density of states): 23 s on 16 vCPUs (AMD EPYC)."]}}